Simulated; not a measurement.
{"formula": "HgInSeI", "space_group": "P3m1", "property": "band gap", "method": {"name": "HSE06, without phonons or spin–orbit coupling, but for the values that name the coupling", "program": "dft", "known_error": "In our tests on 150 semiconductors to which it gave 1 to 4 eV, HSE06 missed the measured gap by 0.3 eV on average, and was up to about 1 eV too narrow in ionic ones."}, "notes": ["The change that spin–orbit coupling makes to the gap is from HSE06 made self-consistent with it.", "In our tests on 16 gaps under 4 eV, HSE06 with the coupling was 0.2 eV narrower than measured on average, and it can be 1 eV narrower in an ionic crystal."], "values": {"band_gap_eV": 1.36, "gap_type": "direct", "valence_top_at": "A", "conduction_bottom_at": "A", "least_direct_gap_eV": 1.36, "band_gap_with_spin_orbit_eV": 1.23, "least_direct_gap_with_spin_orbit_eV": 1.23}, "structure": {"cell": {"a": 4.106, "c": 8.925}, "sites": [["Hg", "1a", 0, 0, 0], ["In", "1a", 0, 0, 0.2976], ["Se", "1b", "1/3", "2/3", 0.4328], ["I", "1c", "2/3", "1/3", 0.7971]], "relaxed_in": "r²SCAN+rVV10", "starting_structure": "a calculated one from the Alexandria database"}, "ground_state": {"method": "r²SCAN+rVV10", "program": "dft", "energy_above_hull_meV_per_atom": 20, "band_gap_eV": 0.98, "band_gap_with_spin_orbit_eV": 0.86, "magnetic_order": "none"}, "run_times": {"this_property": ["HSE06 single point with band energies, 2 runs (4 atoms, bands at 1 k-point): 6 s (36 k-points) and 12 s (144 k-points) on 16 vCPUs (AMD EPYC).", "HSE06+SOC single point with band energies (4 atoms, 36 k-points, bands at 1 k-point): 40 s on 16 vCPUs (Intel Xeon).", "Together these used 15 vCPU-minutes."]}}